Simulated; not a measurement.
{"formula": "C28H46Mn", "space_group": "P-1", "property": "effective masses", "method": {"name": "r²SCAN+rVV10 without spin–orbit coupling or phonons, as the bare bands' conductivity masses, averaged over each edge's carriers at 300 K", "program": "The DFT code and BoltzTraP2 26.3.1"}, "notes": ["A carrier's mass is the harmonic mean over directions.", "The distance to the next band is the least at one k-point, among the states within 0.1 eV of the edge.", "A density-of-states mass is that of one band with both spins which would hold as many carriers.", "The moments are held in their order, which a real crystal may have lost at 300 K. Another order, even of nearly the same energy, can halve or double a heavy mass.", "Values are capped at 50 mₑ. A heavier mass is only rough, and the interpolation's noise can make it far too light.", "Coordinates of k are in the reciprocal axes of the conventional cell.", "The remaining notes are on the crystal's structure and ground state.", "Without a U, the gap in r²SCAN+rVV10 of a compound with moments on an open d shell can be several times too narrow.", "r²SCAN+rVV10 can choose the wrong magnetic order, or give one to a crystal that really has none."], "caution": "Some of these results are doubtful; see the notes after them.", "values": {"electron_mass_mₑ": "over 50", "electron_masses_by_direction_mₑ": {"at 12° from [1−10]": "over 50", "at 13° from c": "over 50", "at 14° from [110]": "over 50"}, "electron_density_of_states_mass_mₑ": 14, "effective_density_of_conduction_states_at_300_K_per_cm3": 1.3e+21, "conduction_bottom_at": "zone-boundary point k = (0, 0.5, 0)", "distance_to_the_next_conduction_band_of_its_spin_eV": 1.78, "distance_to_the_conduction_bottom_of_the_other_spin_eV": 1.28, "hole_mass_mₑ": "over 50", "hole_masses_by_direction_mₑ": {"at 4° from a": "over 50", "at 11° from the normal to the ac plane": "over 50", "at 7° from the normal to the ab plane": "over 50"}, "hole_density_of_states_mass_mₑ": 12, "effective_density_of_valence_states_at_300_K_per_cm3": 1.1e+21, "valence_top_at": "zone-boundary point k = (0.5, 0.5, 0.5)", "distance_to_the_next_valence_band_of_its_spin_eV": 0.58, "distance_to_the_valence_top_of_the_other_spin_eV": 0.71}, "structure": {"cell": {"a": 8.437, "b": 8.853, "c": 9.04, "alpha": 82.88, "beta": 81.49, "gamma": 62.08}, "sites": [["Mn", "1a", 0, 0, 0], ["C", "2i", 0.0473, 0.2043, 0.2548], ["C", "2i", 0.0541, 0.6183, 0.6816], ["C", "2i", 0.0657, 0.8171, 0.8471], ["C", "2i", 0.1069, 0.7325, -0.0075], ["C", "2i", 0.1753, 0.9041, 0.8075], ["C", "2i", 0.1917, -0.0023, 0.66], ["C", "2i", 0.2321, 0.1778, 0.1797], ["C", "2i", 0.2559, 0.1297, 0.6744], ["C", "2i", 0.2402, 0.7643, 0.0422], ["C", "2i", 0.2811, 0.8701, 0.9284], ["C", "2i", 0.2799, 0.5643, 0.2726], ["C", "2i", 0.3138, 0.7101, 0.1927], ["C", "2i", 0.3216, 0.8695, 0.5456], ["C", "2i", 0.5146, 0.6602, 0.1796], ["H", "2i", 0.0213, 0.3957, 0.3998], ["H", "2i", 0.049, 0.6539, 0.0534], ["H", "2i", 0.0682, 0.1084, 0.349], ["H", "2i", 0.0582, 0.0652, 0.6183], ["H", "2i", 0.0738, 0.5187, 0.772], ["H", "2i", 0.1729, 0.2162, 0.7621], ["H", "2i", 0.187, 0.5947, 0.6271], ["H", "2i", 0.2188, 0.2676, 0.0819], ["H", "2i", 0.1362, 0.6009, 0.2954], ["H", "2i", 0.2522, 0.2057, 0.5687], ["H", "2i", 0.2428, 0.8207, 0.2622], ["H", "2i", 0.3058, 0.2002, 0.2573], ["H", "2i", 0.3127, 0.0482, 0.1426], ["H", "2i", 0.2731, 0.7802, 0.5246], ["H", "2i", 0.3952, 0.0667, 0.7022], ["H", "2i", 0.3401, 0.9351, 0.4389], ["H", "2i", 0.3755, 0.9194, 0.9328], ["H", "2i", 0.3381, 0.5254, 0.3795], ["H", "2i", 0.3433, 0.4529, 0.2045], ["H", "2i", 0.4535, 0.7947, 0.5878], ["H", "2i", 0.4397, 0.3649, 0.709], ["H", "2i", 0.4557, 0.2387, 0.878], ["H", "2i", 0.4062, 0.4559, 0.8815]], "relaxed_in": "r²SCAN+rVV10", "starting_structure": "a measured one from the Crystallography Open Database"}, "ground_state": {"method": "r²SCAN+rVV10", "program": "dft", "energy_above_hull_meV_per_atom": 77, "magnetic_order": "ferromagnetic", "kind_of_order_is_decided_in_this_method": false}, "notes_on_the_results": {"notes": ["Electrons, whose edge lies at the zone-boundary point k = (0, 0.5, 0): 200 mₑ at 12° from [1−10], 250 at 13° from c and 1100 at 14° from [110], with a harmonic mean of 300. Their density-of-states mass, that of one band with both spins which would hold as many carriers as all their valleys do, is 13.6 mₑ. At the edge's own wavevector, the next band of its spin lies 1.96 eV higher. Among the states within 0.1 eV of the edge, that vertical distance falls to about 1.78 eV. The other spin's edge lies about 1.28 eV higher.", "Holes, whose edge lies at the zone-boundary point k = (0.5, 0.5, 0.5): 110 mₑ at 4° from a, 380 at 11° from the normal to the ac plane and 840 at 7° from the normal to the ab plane, with a harmonic mean of 230. Their density-of-states mass, that of one band with both spins which would hold as many carriers as all their valleys do, is 12.1 mₑ. At the edge's own wavevector, the next band of its spin lies 0.61 eV lower. Among the states within 0.1 eV of the edge, that vertical distance falls to about 0.58 eV. The other spin's edge lies about 0.71 eV lower.", "HSE06 puts the conduction bottom at zone-boundary point k = (0.5, 0, 0.5), so the electrons' masses may differ from these.", "HSE06 puts the valence top at zone-boundary point k = (0.5, 0, 0.5), so the holes' masses may differ from these.", "The gap of these bands, 1.15 eV, is well under HSE06's, 3.30, but HSE06 can overstate the gaps of such compounds, so either may be the nearer.", "The remaining notes are on the crystal's structure and ground state.", "The crystal's relaxation moved far from the starting structure.", "Its volume ends 9% smaller than in the measured structure from which it began. The calculation leaves out thermal and zero-point expansion.", "The magnetic order is undecided, since the lowest states are too close to rank with confidence. The spins lie 8.4 Å or more apart and hardly couple, so they would be paramagnetic at all but the lowest temperatures."], "on_the_method": {"known_error": "We have no test on magnets or on crystals of molecules or on bands as narrow as its electrons' and holes', whose masses depend strongly on the functional, and whose real carriers often hop as small polarons."}}, "run_times": {"this_property": ["r²SCAN+rVV10 single point with band energies, 5 runs (75 atoms, 80 k-points, spin-polarised): from 34 s (bands at 40 k-points) to 3.0 min (bands at 320 k-points) on 16 vCPUs, summing to 7.4 min.", "BoltzTraP2, band interpolation and Boltzmann transport (75 atoms, 2 bands, 61 irreducible k-points): 2 s on 4 vCPUs (AMD EPYC).", "Together these used 2.0 vCPU-hours."]}}